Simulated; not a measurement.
{"property": "core-level binding energies and their shifts (XPS)", "surface": "TiN(111), with a full layer of NH in the places of the next N", "species": "HCl (hydrogen chloride), after a reaction on the surface. It is split into Cl (with no bond to the surface) and H (bonded to the surface's N). Within the adsorbate 1 Cl–H bond opened.", "structure_from": "r²SCAN+rVV10 in our DFT code relaxed it, after a search with a learned potential. That search was for the whole adsorbate and met this product on the way, so other products may lie lower, and the barrier to it wasn't calculated. In that functional it lies at -0.75 eV from the clean slab and the free adsorbate.", "series": ["Core levels of the products of the adsorption of the hydrides of Si, P, S and Cl on TiN(111), with a full layer of NH in the places of the next N, changing the element", "Core levels of the products of the adsorption of the hydrogen halides on TiN(111), with a full layer of NH in the places of the next N, changing the halogen", "Core levels of the products of the adsorption of chlorinating gases on TiN(111), with a full layer of NH in the places of the next N, changing the gas", "Core levels of the products of the adsorption of HCl on NHx-ended nitrides, changing the nitride", "Core levels of the products of the adsorption of HCl on TiN(111), changing how the surface is ended"], "slab": "The slab was cut from the bulk crystal, with 7 atomic layers, of which 4 are Ti. The lowest 3 are held at the bulk's places. A held layer of O covers its back. Here its cell has 48 Ti, 48 N, 13 H, 12 O and Cl in all, on 0.93 nm², which makes 1.08 of the added species per nm². The full, ordered layer is an idealised ending.", "definition": "A binding energy is the energy that takes one electron out of that atom's core shell, with the other electrons relaxed and the nuclei held, as in the main line of an X-ray photoelectron spectrum (XPS). It counts from the Fermi level. For a shift from a gas, the clean face's work function is added. A shift is this line less the other, so that a positive one is a higher binding energy. Its initial-state part is the change in the depth of the shell's Kohn–Sham level without a hole, and its final-state part is the rest, which is negative where the hole is better screened. Satellites, multiplets and vibrations are left out.", "method": "Plane-wave PAW DFT in VASP 6.6.1, in r²SCAN, RPBE and PBEsol, all on that one structure, with a cutoff of 450 eV, real-space projectors, Gaussian smearing of 0.15 eV, a shifted 3×3 mesh, and the Coulomb kernel cut off across the vacuum. The PAW files are Ti_sv, N_GW, H, O and Cl_GW. Each energy is the difference of two self-consistent total energies, with and without the hole (ΔSCF). The hole is spherical and has no spin, and the rest of the core is frozen. The runs have no spin. The electron goes to the Fermi level. Our own classical correction, for a charge and its mirror image with the calculated dipole, takes out the repulsion of the hole's periodic images. Charges are Bader's, from critic2, and count the hole's own. They're only a rough guide to a shift, since a hole makes its atom's basin swell, and the border between two atoms of one element moves easily. So a species' gain of Bader electrons overstates what the hole draws from the slab, most of all where its atom is bonded to the surface. A bond here is a distance within about 0.4 Å of the sum of two covalent radii.", "scale": "The calculation gives only differences, so each functional is made to match one measured line of each element, which no shift depends on: Cl 2p3/2 at 207.39 eV in HCl gas (as given by Beach, 1985); N 1s at 405.52 eV in NH3 gas (as given by Jana and Herbert, 2023); Ti 2p3/2 at 453.8 eV from the Fermi level in titanium (as given by the X-Ray Data Booklet).", "known_errors": "Our lab check was on faces of metals, clean and with atoms or small molecules. r²SCAN missed 19 measured shifts of the substrate's own top atoms by 0.07 eV on average, or 20% of their mean size (RPBE by 0.06 eV and PBEsol by 0.06 eV), and by 0.1 at most, and had the right sign in 15 of the 15 of 0.2 eV or more. It missed 34 binding energies by 0.20 eV on average, or 0.05% (RPBE by 0.26 eV and PBEsol by 0.27 eV), and by 0.7 at most. In a change of those from one species or surface to another it missed by 0.29 eV, or 23% of the changes' mean size. That met our own marks. It had no case like this one, with such a species on this sort of substrate, so these values' errors may be larger. The scale of Ti is set in a metallic crystal, and carries over to other materials less well. On such scales r²SCAN's binding energies of gases were off from measurements by -0.1 to +0.1 eV for Sn, -1.2 to -0.3 eV for Ti, -1.1 to -0.3 eV for Cr, +0.3 to +0.4 eV for Fe and +0.2 to +0.9 eV for Co (at most 0.3%), and no other element was tested. A distance between such a line and another element's has that error too, and shifts between like compounds should be surer. On the molecules by which we chose the PAW files, r²SCAN's shifts differed on average from those of all-electron PySCF, whose whole core relaxes, by 0.09 eV for Cl (3%; 7 molecules; 0.03 eV in the final-state part alone), 0.04 eV for N (1%; 8 molecules; 0.02 eV in the final-state part alone) and 0.09 eV for Ti (3%; 3 molecules; 0.10 eV in the final-state part alone). In tests on Al, Cu or Ru, a line moved by 0.02 eV on average and 0.07 at most with the holes twice as far apart, at the same coverage (6 holes, in PBEsol); by 0.01 eV on average and 0.02 at most with a finer k-mesh (6 holes, in PBEsol); by 0.04 eV on average and 0.14 at most with a cutoff of 600 eV and exact projectors (6 holes, in r²SCAN). At the top of a tall species the holes' distance moved one by 0.11 eV. No thicker slab of a metal was tested. No shift of a surface species from a free molecule was checked against measurements, and such a one also has the error of the face's vacuum level. The lines are for this coverage, and include the field of the species in the other cells. In three PBEsol tests outside metals, a quarter of the coverage moved a line by 0.14 to 0.37 eV, or 14 to 27% of the species' change to the vacuum level. A line also depends on its structure: bonds 0.02 Å shorter moved one molecule's Hf 4f by 0.22 eV.", "substrate": {"about": "Its own lines are of a hole in a supercell of 128 atoms of the bulk crystal, at the slab's calculated lattice. The scales' crystals have lattices of their own, so even a pure metal's line can differ a little from the one that sets its scale.", "binding_energy_eV": {"Ti 2p3/2": {"r²SCAN": 454.73, "RPBE": 454.75, "PBEsol": 454.76}, "N 1s": {"r²SCAN": 397.22, "RPBE": 397.22, "PBEsol": 397.43}}, "clean_face's_work_function_eV": {"r²SCAN": 2.43, "RPBE": 2.39, "PBEsol": 2.54}, "work_function_with_the_species_in_r²SCAN_eV": 4.61}, "lines": [{"line": "Cl 2p3/2", "atom": "Cl1", "which_is": "Cl (which has no bond to the surface)", "atoms_like_it_with_itself": 1, "hydrogen_bonds": ["accepted from N, 2.18 Å from the H", "accepted from N, 2.18 Å from the H", "accepted from N, 2.04 Å from the H"], "height_over_the_clean_face's_outermost_heavy_atom_ang": 2.7, "binding_energy_eV": {"r²SCAN": 197.02, "RPBE": 197.03, "PBEsol": 197.11}, "shifts": [{"from": "free HCl's Cl bonded to H", "eV": {"r²SCAN": -7.93, "RPBE": -7.97, "PBEsol": -7.74}, "initial-state_part_in_r²SCAN_eV": -4.69, "final-state_part_in_r²SCAN_eV": -3.24}], "in_r²SCAN": {"bader_charge_without_and_with_the_hole_e": [-0.75, 0.0], "species'_gain_of_bader_electrons_with_the_hole": 0.25, "correction_for_the_hole's_images_already_included_eV": -0.24}}, {"line": "N 1s", "atom": "N2", "which_is": "surface N bonded to 2 H and 3 Ti", "atoms_like_it_with_itself": 1, "bond_lengths_ang": {"H": [1.03, 1.06], "Ti": [2.13, 2.14, 2.29]}, "hydrogen_bonds": ["donated to Cl, 2.04 Å from the H"], "height_over_the_clean_face's_outermost_heavy_atom_ang": 0.2, "binding_energy_eV": {"r²SCAN": 397.71, "RPBE": 397.61, "PBEsol": 397.72}, "shifts": [{"from": "the substrate's own line", "eV": {"r²SCAN": 0.49, "RPBE": 0.4, "PBEsol": 0.29}, "initial-state_part_in_r²SCAN_eV": -0.54, "final-state_part_in_r²SCAN_eV": 1.03}], "in_r²SCAN": {"bader_charge_without_and_with_the_hole_e": [-1.51, -1.36], "correction_for_the_hole's_images_already_included_eV": -0.01}}], "agreement_of_the_functionals": {"shifts_whose_sign_they_agree_on": 2, "shifts_whose_sign_they_disagree_on": 0, "their_mean_span": "0.22 eV, or 5% of the shifts' mean size"}, "clean_face's_top_atoms'_binding_energies_in_r²SCAN_eV": ["N bonded to H and 3 Ti, 0.0 Å deep: 396.56", "N bonded to 6 Ti, 2.3 Å deep: 397.12"], "structure": {"about": "In Å, with z along the outward normal. The atoms with lines are numbered, and the rest of the species and the slab's nearest atoms follow.", "cell_ang": [[10.347, 0.0, 0.0], [-5.174, 8.961, 0.0], [0.0, 0.0, 23.0]], "atoms": ["Cl1 0.00 0.00 0.00", "N2 -1.87 0.00 -2.47", "H -2.70 0.00 -1.87", "H -1.15 0.00 -1.69", "Ti -1.10 -1.53 -3.74", "Ti -1.10 1.53 -3.74", "H 0.55 -1.30 -1.67", "H 0.55 1.29 -1.67", "Ti -3.74 0.00 -3.79", "N 0.61 -1.49 -2.68", "N 0.61 1.49 -2.68", "N -0.26 0.00 -4.97", "N -1.98 2.99 -2.65", "N -1.98 -2.99 -2.65", "H -1.93 2.91 -1.64", "H -1.93 -2.92 -1.64", "N -2.83 -1.49 -4.96", "N -2.83 1.49 -4.96", "N -4.55 -1.48 -2.65", "N -4.55 1.48 -2.65", "H -4.60 1.48 -1.64", "H -4.60 -1.50 -1.64", "H 3.06 -0.01 -1.65", "Ti 1.47 0.01 -3.75"]}, "run_times": ["the ground state of a slab in VASP, in PBEsol and then RPBE and then r²SCAN (122 atoms): 2,470 s on 16 vCPUs (Intel Xeon).", "a core hole of a slab in VASP, in PBEsol and then RPBE and then r²SCAN, 2 runs (122 atoms): 1,882 to 2,609 s each on 16 vCPUs (AMD EPYC)."]}